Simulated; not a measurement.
{"formula": "Sr3CoN3", "space_group": "P6_3/m", "property": "band gap and magnetic moments under pressure", "method": {"name": "r²SCAN, from cells of slightly less and more volume with the shape and atoms relaxed, at 0 K", "program": "dft", "known_error": "In our tests of r²SCAN on nine mostly stiff crystals without moments, the gap's dE/d ln V was on average 1.0 eV from the measured one and its dE/dP 7 meV per GPa, though a soft crystal's error per GPa can be many times that, and those tests say nothing of a magnet's slopes."}, "notes": ["The remaining notes are on the crystal's structure and ground state.", "r²SCAN can choose the wrong magnetic order, or give one to a crystal that really has none."], "caution": "Some of these results are doubtful; see the notes after them.", "structure": {"cell": {"a": 7.611, "c": 5.277}, "sites": [["Sr", "6h", 0.3649, 0.0777, 0.25], ["Co", "2c", "1/3", "2/3", 0.25], ["N", "6h", 0.1097, 0.6941, 0.25]], "relaxed_in": "r²SCAN", "starting_structure": "a calculated one from the Materials Project"}, "values": {"gap_slope_with_pressure_meV_per_GPa": -2.0, "gap_slope_with_log_volume_eV": 0.12, "least_direct_gap_slope_with_log_volume_eV": 0.12, "log_moment_slope_with_log_volume": 0.15, "hydrostatic_bulk_modulus_GPa": 60.3}, "ground_state": {"method": "r²SCAN", "program": "dft", "energy_above_hull_meV_per_atom": 0, "band_gap_eV": 0.27, "magnetic_order": "antiferromagnetic", "kind_of_order_is_decided_in_this_method": false}, "notes_on_the_results": {"notes": ["With 1% less and more volume (steps of 0.01 in ln V), and the shape and atoms relaxed, in the same magnetic order, the pressure changes by +0.63 and −0.58 GPa, which is a bulk modulus of 60.3 GPa. Each 1% of volume changes a by 0.42% and c by 0.17%.", "The r²SCAN gap changes by −2 meV when squeezed and by +1 meV when stretched, so dE/d ln V is 0.12 eV and dE/dP is −2.0 meV per GPa.", "The gap stays direct, so the least direct gap has nearly the same slope.", "The integral of the spin density's size, which is 0.59 μB per atom, changes by −0.15% when squeezed and by +0.14% when stretched, so d ln m/d ln V is 0.15.", "A slope of under 1 eV in the volume is within the method's error, so even its sign is unsure.", "The remaining notes are on the crystal's structure and ground state.", "The magnetic order is undecided, since the states that were compared may fill their orbitals differently.", "Calculated moments can open a gap as narrow as this crystal's in one that is really a metal, as r²SCAN's do in TaSe₂, though a real gap may also be wider."]}, "run_times": {"this_property": ["r²SCAN relaxation in a fixed cell, 9 runs (28 atoms, 80 k-points, spin-polarised): from 31 s (1 step) to 79 s (3 steps) on 16 vCPUs (AMD EPYC), summing to 7.2 min.", "r²SCAN single point with band energies, 3 runs (28 atoms, 80 k-points, bands at 100 k-points, spin-polarised): 66 to 73 s each on 16 vCPUs (AMD EPYC), summing to 3.5 min.", "Together these used 2.8 vCPU-hours."]}}